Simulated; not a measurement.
{"formula": "NbNiB3", "space_group": "Cmcm", "property": "orbital make-up of the electronic states", "method": {"name": "r²SCAN, with Löwdin's projections of the states", "program": "our DFT code", "known_error": "In our tests on 61 crystals, our DFT code and VASP agreed within 0.05 eV on a centre and 1 point on a share nine times in ten, but another choice of orbitals often changes a share by 10 to 60% of itself, and typically moves a centre by 0.1 eV, or by 0.3 for an early metal's d and 0.7 for a metal's p."}, "notes": ["Our DFT code projects the states on free atoms' orbitals, made orthogonal by Löwdin's method, and our own script averages over energy, so counts and shares are approximate.", "A shell's centre is the mean energy of the middle 80% of its filled states, over all its element's atoms, and its marks are the means around their 10% and 90% points. Its count includes its share of the bonds, so a formally empty shell has one too.", "Energies are from the Fermi level, and states are counted down to −12 eV, or −17 for Nb 4d and B 2p. A shell may have gaps between its marks, so its centre is a mean and needn't be a level. Weight in a distant band can pull a mark far out, and the centre too.", "Densities of states are of both spins, and are converged to about 5%, except beside narrow peaks and in dips. Those at the Fermi level are averaged over about 0.1 eV, so beside a steep edge they take in its tail.", "The rest of the states lies in shells that aren't named, such as most elements' outer s, or in no orbital, as between the atoms. Most metals' empty p shells aren't projected on, so their neighbours' counts and shares take in part of that weight."], "caution": "The crystal's structure or ground state is in some doubt; see the notes after the results.", "values": {"filled_shells": {"Nb 4d": {"electrons_per_atom": 4.1, "centre_eV": -4.54, "lower_mark_eV": -10.1, "upper_mark_eV": -0.9}, "Ni 3d": {"electrons_per_atom": 8.7, "centre_eV": -2.71, "lower_mark_eV": -4.8, "upper_mark_eV": -1.0}, "B 2p": {"electrons_per_atom": 2.5, "centre_eV": -5.76, "lower_mark_eV": -10.3, "upper_mark_eV": -2.6}}, "states_at_the_fermi_level_per_eV_per_atom": 0.45, "mean_states_per_eV_per_atom_in_ranges_from_the_fermi_level": {"−1.5 to 0 eV": 0.31, "−0.3 to 0 eV": 0.47, "0 to 0.3 eV": 0.27, "0 to 1.5 eV": 0.31}, "shares_at_the_fermi_level_percent": {"Ni 3d": 46, "Nb 4d": 27, "B 2p": 22, "the rest": 4}, "states_at_the_fermi_level_per_eV_per_atom_of_its_element": {"Nb 4d": 0.61, "Ni 3d": 1.04, "B 2p": 0.16}}, "structure": {"cell": {"a": 3.225, "b": 17.903, "c": 3.054}, "sites": [["Nb", "4c", 0, 0.0756, 0.25], ["Ni", "4c", 0, 0.7934, 0.25], ["B", "4c", 0, 0.3717, 0.25], ["B", "4c", 0, 0.4749, 0.25], ["B", "4c", 0, 0.6788, 0.25]], "relaxed_in": "r²SCAN", "starting_structure": "a calculated one from the Open Quantum Materials Database"}, "ground_state": {"method": "r²SCAN", "program": "our DFT code", "energy_above_hull_meV_per_atom": 41, "magnetic_order": "ferromagnetic", "kind_of_order_is_decided_in_this_method": false}, "notes_on_the_results": {"notes": ["Within 1.5 eV of the Fermi level the density of states, per eV and atom and averaged over about 0.1 eV, is highest (0.61) at the lower end of that range. Within 1.5 eV of the Fermi level it is lowest (0.18) at +0.30 eV.", "The remaining notes are on the crystal's structure and ground state.", "The magnetic order is undecided, since the lowest states are too close to rank with confidence. DFT often gives a metal weak moments that the real one lacks, so this one's may not be real."]}, "run_times": {"this_property": ["Our DFT code, r²SCAN single point with density of states (10 atoms, 1,452 k-points, 21×21×21 k-mesh for the density of states, spin-polarised): 97 s on 16 vCPUs (AMD EPYC)."]}}